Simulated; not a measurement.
{"formula": "K3YV2O8", "space_group": "P-3m1", "property": "lattice thermal conductivity", "of": {"temperature_K": 300}, "method": {"name": "harmonic phonons by finite displacements in r²SCAN", "program": "Our DFT code for the forces and phonopy 4.13 for the interpolation, with our own scripts for the force constants and sums", "known_error": "In our tests of r²SCAN, 11 of 136 crystals with a measured structure had an imaginary mode, and in 7 crystals whose lowest mode was at 20i to 73i cm⁻¹, VASP's lay within 9 cm⁻¹ of it."}, "notes": ["The remaining notes are on the crystal's structure and ground state.", "A real form can lie above another if it is made at high pressure or temperature. DFT can also misrank two forms, as r²SCAN puts rutile above anatase, and hcp Co above bcc.", "In a chromate or an alkali metal's vanadate, the gap in r²SCAN can be too wide, as four were by 15 to 23% in our tests."], "caution": "Some of these results are doubtful; see the notes after them.", "values": {"conductivity_W_per_m_K": null}, "structure": {"cell": {"a": 5.919, "c": 7.523}, "sites": [["K", "1a", 0, 0, 0], ["K", "2d", "1/3", "2/3", 0.3178], ["Y", "1b", 0, 0, 0.5], ["V", "2d", "1/3", "2/3", 0.7608], ["O", "2d", "1/3", "2/3", 0.9794], ["O", "6i", 0.1751, 0.8249, 0.679]], "relaxed_in": "r²SCAN", "starting_structure": "a measured one from the Crystallography Open Database"}, "ground_state": {"method": "r²SCAN", "program": "our DFT code", "energy_above_hull_meV_per_atom": 6, "magnetic_order": "none"}, "notes_on_the_results": {"notes": ["No conductivity was calculated, since the Boltzmann equation needs every phonon to be real.", "There are imaginary modes at 3 of the 4 wavevectors that were calculated. The lowest calculated mode is 52i cm⁻¹ at A. It has 66% of its kinetic energy on O and 30% on K. So the crystal would distort at 0 K, unless zero-point motion prevents it. Heat can make such a structure stable, which harmonic phonons can't show.", "The remaining notes are on the crystal's structure and ground state.", "The crystal lies 6 meV per atom above another structure of this formula, one built by analogy with a form of K₃NdV₂O₈, in space group P2_1/m."]}, "run_times": {"this_property": ["Our DFT code, r²SCAN single point, 15 runs (14 atoms, 4×4×4 k-mesh): 10 to 18 s each on 4 vCPUs (AMD EPYC), summing to 4.0 min.", "Our DFT code, r²SCAN single point, 34 runs (28 atoms, 32 k-points): 7 to 16 s each on 16 vCPUs (AMD EPYC), summing to 6.6 min.", "Our DFT code, r²SCAN DFPT permittivity and Born charges with their ground state (14 atoms, 48 k-points, further k-points of its own for the field's response): 14 s on 16 vCPUs (AMD EPYC).", "phonopy, phonon spectrum and thermal properties from given force constants (14 atoms): 3 s on 4 vCPUs (AMD EPYC).", "phonopy, phonon density of states from given force constants (14 atoms): 2 s on 4 vCPUs (AMD EPYC).", "Together these used 2.1 vCPU-hours."]}}